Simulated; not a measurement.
{"formula": "KC6HO4Cl2·2H2O", "space_group": "P2_1/c", "property": "effective masses", "method": {"name": "r²SCAN+rVV10 without spin–orbit coupling or phonons, as the bare bands' conductivity masses, averaged over each edge's carriers at 300 K", "program": "The DFT code and BoltzTraP2 26.3.1", "known_error": "We have no test on bands as narrow as its holes', whose masses depend strongly on the functional, and whose real carriers often hop as small polarons, while in our tests the electrons' masses of 12 semiconductors were 8% off HSE06's."}, "notes": ["The layers lie in the bc plane.", "A carrier's mass is the harmonic mean over directions.", "The distance to the next band is the least at one k-point, among the states within 0.1 eV of the edge.", "Values are capped at 50 mₑ. A heavier mass is only rough, and the interpolation's noise can make it far too light.", "Coordinates of k are in the reciprocal axes of the conventional cell.", "The remaining notes are on the crystal's structure and ground state.", "The gap in r²SCAN+rVV10 is typically 20 to 30% too narrow, by our tests."], "structure": {"cell": {"a": 9.828, "b": 15.208, "c": 6.166, "beta": 98.15}, "sites": [["K", "4e", 0.1845, 0.0579, 0.1559], ["H", "4e", 0.2103, 0.2114, 0.8088], ["H", "4e", 0.3341, 0.1108, 0.6603], ["H", "4e", 0.3629, 0.2109, 0.9253], ["H", "4e", 0.3755, 0.0228, 0.5508], ["H", "4e", 0.4985, 0.6555, 0.9578], ["C", "4e", 0.0503, 0.7347, 0.3473], ["C", "4e", 0.1059, 0.6798, 0.8677], ["C", "4e", 0.1517, 0.6573, 0.3782], ["C", "4e", 0.2481, 0.6614, 0.8993], ["C", "4e", 0.2968, 0.6769, 0.4084], ["C", "4e", 0.3441, 0.7385, 0.9218], ["O", "4e", 0.0741, 0.217, 0.191], ["O", "4e", 0.1058, 0.5822, 0.3771], ["O", "4e", 0.2872, 0.173, 0.8674], ["O", "4e", 0.3011, 0.5869, 0.9078], ["O", "4e", 0.3722, 0.0861, 0.5331], ["O", "4e", 0.4757, 0.7206, 0.9547], ["Cl", "4e", 0.0049, 0.0917, 0.6523], ["Cl", "4e", 0.4106, 0.5901, 0.4325]], "relaxed_in": "r²SCAN+rVV10", "starting_structure": "a measured one from the Crystallography Open Database"}, "values": {"electron_mass_mₑ": 2.6, "electron_masses_by_direction_mₑ": {"along c": 0.89, "normal to the bc plane": "over 50", "along b": "over 50"}, "electron_mass_within_layers_mₑ": 1.8, "electron_density_of_states_mass_mₑ": 8.5, "effective_density_of_conduction_states_at_300_K_per_cm3": 6.2e+20, "conduction_bottom_at": "zone-boundary point k = (0.5, 0, −0.5)", "distance_to_the_next_conduction_band_eV": 0.0, "hole_mass_mₑ": 5.1, "hole_masses_by_direction_mₑ": {"along c": 1.9, "along b": 20, "normal to the bc plane": 42}, "hole_mass_within_layers_mₑ": 3.6, "hole_density_of_states_mass_mₑ": 8.2, "effective_density_of_valence_states_at_300_K_per_cm3": 5.9e+20, "valence_top_at": "zone-boundary point k = (0, 0.5, 0.5)", "distance_to_the_next_valence_band_eV": 0.0}, "ground_state": {"method": "r²SCAN+rVV10", "program": "dft", "energy_above_hull_meV_per_atom": 228, "magnetic_order": "none"}, "notes_on_the_results": {"notes": ["The conduction band comes within 0.02 eV of its bottom at the zone-boundary point k = (0, 0.5, 0.5) too.", "Electrons, whose edge lies at the zone-boundary point k = (0.5, 0, −0.5): 0.89 mₑ along c, 290 normal to the bc plane and 360 along b, with a harmonic mean of 2.65. Within the layers the mass runs from 0.89 mₑ along c to 360 along b, with a harmonic mean of 1.77, or 1.75 with the heavier counted as 50. Their band comes within 0.02 eV of that edge at the zone-boundary point k = (0, 0.5, 0.5), where the gap counts as direct. Their density-of-states mass, with all bands and valleys, is 8.48 mₑ. Two bands meet at the edge, to within 5 meV.", "Two bands meet at the valence top, to within 5 meV.", "The remaining notes are on the crystal's structure and ground state.", "Its volume ends 7% smaller than in the measured structure from which it began. The calculation leaves out thermal and zero-point expansion."]}, "run_times": {"this_property": ["r²SCAN+rVV10 single point with band energies, 6 runs (80 atoms, 12 k-points): from 12 s (bands at 1 k-point) to 2.7 min (bands at 170 k-points) on 16 vCPUs (AMD EPYC), summing to 8.9 min.", "BoltzTraP2, band interpolation and Boltzmann transport (80 atoms, 8 bands, 425 irreducible k-points): 4 s on 4 vCPUs (AMD EPYC).", "Together these used 2.4 vCPU-hours."]}}